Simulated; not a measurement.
{"formula": "Sr", "space_group": "Fm-3m", "property": "relaxed structure and ground state", "method": {"name": "MS2", "program": "VASP 6.6.1", "in_general": "The crystal is relaxed with density functional theory in VASP, a plane-wave PAW code, using MS2, a meta-GGA functional, with spin. DFT starts from a learned potential's guess (PET-MAD or PET-OMat) where that lies near the starting structure, and from the starting structure too where the guess goes far. A few collinear magnetic orders are tried wherever a moment survives, and the relaxation keeps the starting symmetry unless such an order lowers it. All this is at 0 K, for perfectly ordered crystals, without zero-point energy, spin–orbit coupling, a Hubbard U or long-range dispersion forces. VASP gives the energies, forces and stresses, and our own optimiser moves the atoms and the cell, with the stress corrected for the finite cutoff. In our tests, runs on one structure settled in states up to 0.17 eV per atom apart, and volumes were up to 8% too small."}, "values": {"volume_Å3_per_atom": 54.22, "density_g_per_cm3": 2.68, "formation_energy_eV_per_atom": 0.0, "band_gap_eV": 0.0, "magnetic_order": "none"}, "structure": {"cell": {"a": 6.008}, "sites": [["Sr", "4a", 0, 0, 0]], "relaxed_in": "MS2", "starting_structure": "a measured one from the Crystallography Open Database", "before_relaxation": {"space_group": "Fm-3m", "cell": {"a": 6.085}, "sites": [["Sr", "4a", 0, 0, 0]]}}, "measured": ["Measured at an unlisted temperature: a = 6.085 Å (Wyckoff, Crystal Structures, volume 1, 1963; COD 9008484). The relaxed volume is 3.8% smaller."], "notes_on_the_results": {"notes": ["Relaxed Sr: space group Fm-3m, 1 atom in the primitive cell, 54.22 Å³ per atom, 2.68 g/cm³", "Neighbours: Sr has 12 Sr at 4.25 Å [cuboctahedron].", "Formation energy: 0.000 eV per atom, from fcc Sr (space group Fm-3m).", "Magnetism: no moments survive from a start with parallel spins.", "Band gap (MS2): none, so it is a metal. The density of states at the Fermi level, averaged over about 0.1 eV, is 1.17 per eV per atom."]}, "run_times": {"this_calculation": ["VASP, MS2 single point (1 atom, 5×5×5 k-mesh, spin-polarised, light settings): 28 s on 4 vCPUs (AMD EPYC).", "The learned potential PET-OMat, finite-difference Hessian to precondition DFT's relaxation, 3 runs (1 atom): 9 to 12 s each on 4 vCPUs, summing to 32 s.", "VASP, MS2 relaxation, 3 runs (1 atom, 3 steps): from 74 s (1,024 k-points) to 2.2 min (2,000 k-points) on 4 vCPUs (AMD EPYC), summing to 4.8 min.", "VASP, MS2 single point with band energies (1 atom, 9×9×9 k-mesh, bands at 83 k-points): 59 s on 4 vCPUs (AMD EPYC).", "Together these used 27 vCPU-minutes."]}}